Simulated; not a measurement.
{"material": "Fddd TiGe₂(010) on Pm-3m Cu₃Au(100)", "family": "joints between two conductors", "design": {"substrate": "Cu3Au", "film": "TiGe2", "fit": 1}, "method": "One abrupt interface between two stoichiometric slabs in vacuum, at 0 K, with the film strained to the substrate. Indices are on the axes of each space group's standard setting. Each crystal was relaxed beforehand in r²SCAN+rVV10 in VASP. The learned potential PET-MAD ranked its faces and endings, and with D3 chose the arrangement, and but for magnetic metals and some other magnets set the film's thinning and inner displacements and each slab's far face, which DFT holds as they are. r²SCAN+rVV10 in our DFT code (PAW, 480 eV, dipole correction) relaxed up to 6 Å on each side of the interface, and the same atoms of each slab alone, for up to three pairs of endings. The values are those of the pair with the highest work of separation less the cost of its two cuts, which is the potential's less what the bare slabs gain in DFT.", "check_against_measurements": {"summary": "The works were compared with published values for 30 pairs. The 6 pairs of solid elements, whose values rest on estimated surface energies, were 0.27 J/m² off (root mean square), but the 24 of a metal on a carbide, nitride or boride, mostly measured as liquid drops and then raised by 28% (the median by which the solid metals' calculated surface energies exceed their liquids' measured surface tensions), were 1.3 J/m² too high on average, and their differences hardly beat predicting none (1.15 against 1.26 J/m²). The work functions of 41 faces, nearly all of elements, were 0.31 eV off, and 0.11 eV too low on average. Works between other compounds, and the distance, are unchecked. About a fifth of the library was added after this comparison: most of its magnets, ordered alloys and semimetals, every crystal of over 24 atoms, and those with Pr, Nd or a noble gas.", "properties": {"work of separation": {"bar": "missed, with an error in a change of 1.18 J/m², against a bar of 0.45 and 1.44 for predicting no change", "least_change_taken_as_resolved": "1.45 J/m²"}, "contact potential": {"bar": "missed, with an error in a change of 0.41 eV, against a bar of 0.30 and 0.82 for predicting no change", "least_change_taken_as_resolved": "0.45 eV"}}}, "warnings": ["Nothing tests how far the two crystals would react in time, or whether this interface could be grown. Other faces, endings or oxygen contents can give very different values."], "substrate": {"formula": "Cu3Au", "space_group": "Pm-3m", "lattice_lengths_A": [3.726, 3.726, 3.726], "face": "(100)", "cells_in_the_ending": 1, "outer_planes_before_relaxing": "Cu₂, CuAu at 1.9 Å", "on_the_relaxed_bare_face": "each element's outermost atom lies at a depth of 0.0 Å for Cu and 1.8 Å for Au", "bare_work_function_eV": 4.55}, "film": {"formula": "TiGe2", "space_group": "Fddd", "lattice_lengths_A": [5.016, 8.589, 8.74], "face": "(010)", "cells_in_the_ending": 1, "outer_planes_before_relaxing": "Ge, Ti at 0.7 Å, Ge at 1.4 Å, Ge at 2.1 Å", "on_the_relaxed_bare_face": "each element's outermost atom lies at a depth of 0.0 Å for Ge and 0.7 Å for Ti", "note": "The lattice lengths are the unstrained crystal's, and the bare levels the strained film's.", "bare_work_function_eV": 4.73}, "fit": "3 cells of TiGe₂(010) on 5 of Cu₃Au(100), with [10-1] along [011], in 69.4 Å² and 134 atoms; the film is strained by +4.6% and +0.9% in the plane and −1.1% along its normal", "values": {"work_of_separation_J_per_m2": 2.63, "shortest_distance_across_A": 2.29, "contact_potential_eV": 0.18}, "standard_errors": {}, "definitions": {"work_of_separation_J_per_m2": "The energy to part the interface into two relaxed slabs, with the film still strained.", "shortest_distance_across_A": "The shortest distance between an atom of the substrate and one of the film.", "contact_potential_eV": "The film's work function less the substrate's, on the bare faces that join."}, "search": ["the learned potential PET-MAD, with D3's dispersion, relaxed 32 placings of 2 pairs of endings, and has a work of separation of 2.87 J/m² for this one", "Cu₃Au ends, before relaxing and in one cell of its face, in Cu₂, CuAu at 1.9 Å", "TiGe₂ ends, before relaxing and in one cell of its face, in Ge, Ti at 0.7 Å, Ge at 1.4 Å, Ge at 2.1 Å"], "other_endings": ["in the same DFT with Cu₃Au ending in CuAu, Cu₂ at 1.9 Å, which ranks 0.46 J/m² behind: contact potential −0.17 eV and work of separation 2.17 J/m², with a bare work function of 4.90 eV for Cu₃Au and Ge–Cu nearest across (its joined cell's furthest atom, of Au, moved 0.30 Å)"], "bonding": "shortest distance across 2.29 Å (Ge–Cu, the film's atom first); contacts within 1.17 times their covalent radii and 0.7 Å of both atoms' shortest: Ge–Cu 21.6 per nm² at 2.29–2.82 Å, Ti–Cu 10.1 per nm² at 2.56–3.09 Å", "structure": {"cell_A": [[3.726, 3.726, 0.0], [-11.178, 7.452, 0.0], [0.0, 0.0, 40.32]], "symbols": "Cu Au Cu Cu Cu Au Cu Cu Cu Au Cu Cu Cu Au Cu Cu Cu Au Cu Cu Cu Au Cu Cu Cu Au Cu Cu Cu Au Cu Cu Cu Au Cu Cu Cu Au Cu Cu Cu Au Cu Cu Cu Au Cu Cu Cu Au Cu Cu Cu Au Cu Cu Cu Au Cu Cu Cu Au Cu Cu Cu Au Cu Cu Cu Au Cu Cu Cu Au Cu Cu Cu Au Cu Cu Ge Ti Ge Ge Ti Ge Ge Ti Ge Ge Ti Ge Ge Ti Ge Ge Ti Ge Ge Ti Ge Ge Ti Ge Ge Ti Ge Ge Ti Ge Ge Ti Ge Ge Ti Ge Ge Ti Ge Ge Ti Ge Ge Ti Ge Ge Ti Ge Ge Ti Ge Ge Ti Ge", "substrate_atoms": 80, "positions_from_the_learned_potential_A": [[-5.59, 9.31, 7.18], [-7.45, 7.45, 7.04], [-7.45, 9.31, 8.9], [-5.59, 7.45, 8.9], [-5.59, 9.31, 10.75], [-7.45, 7.45, 10.76], [-7.45, 9.31, 12.6], [-5.59, 7.45, 12.6], [-5.59, 9.31, 14.47], [-7.45, 7.45, 14.47], [-7.48, 9.29, 16.34], [-5.61, 7.47, 16.32], [-5.56, 9.33, 18.07], [-7.46, 7.44, 18.27], [-6.81, 9.24, 20.12], [-5.53, 7.06, 20.04], [-1.86, 5.59, 7.18], [-3.73, 3.72, 7.04], [-3.72, 5.59, 8.9], [-1.86, 3.72, 8.9], [-1.86, 5.59, 10.75], [-3.73, 3.73, 10.76], [-3.73, 5.59, 12.6], [-1.86, 3.73, 12.6], [-1.86, 5.59, 14.47], [-3.73, 3.73, 14.47], [-3.71, 5.61, 16.29], [-1.83, 3.76, 16.31], [-1.83, 5.63, 18.13], [-3.68, 3.78, 18.12], [-3.61, 5.47, 20.08], [-1.76, 3.93, 20.11], [-5.59, 5.59, 7.18], [-3.73, 7.45, 7.04], [-7.45, 5.59, 8.9], [-1.86, 7.45, 8.9], [-5.59, 5.59, 10.75], [-3.73, 7.45, 10.76], [-7.45, 5.59, 12.6], [-1.86, 7.45, 12.6], [-5.59, 5.59, 14.47], [-3.73, 7.45, 14.47], [-7.45, 5.61, 16.31], [-5.59, 3.73, 16.3], [-5.59, 5.6, 18.05], [-3.73, 7.47, 18.16], [-7.93, 5.71, 20.31], [-5.53, 3.91, 19.92], [-9.31, 9.31, 7.18], [-7.45, 11.18, 7.04], [0.0, 1.86, 8.9], [-9.32, 7.45, 8.9], [-9.32, 9.31, 10.75], [3.72, 3.73, 10.76], [0.0, 1.86, 12.6], [-9.31, 7.45, 12.6], [1.86, 1.86, 14.47], [0.0, 0.0, 14.47], [-0.01, 1.84, 16.33], [-9.32, 7.45, 16.34], [1.8, 1.83, 18.13], [3.62, 3.64, 18.23], [-0.26, 1.88, 19.95], [-9.53, 7.71, 20.02], [-1.86, 1.86, 7.18], [-0.0, 3.72, 7.04], [0.0, 5.59, 8.9], [1.86, 3.72, 8.9], [-1.86, 1.86, 10.75], [-0.0, 3.73, 10.76], [0.0, 5.59, 12.6], [1.86, 3.73, 12.6], [-1.86, 1.86, 14.47], [0.0, 3.73, 14.47], [0.01, 5.59, 16.3], [1.86, 3.7, 16.3], [-1.86, 1.89, 18.05], [0.05, 3.74, 18.2], [-0.05, 5.68, 19.91], [1.96, 3.25, 20.38], [-1.02, 6.45, 33.28], [-2.2, 2.26, 32.54], [-0.27, 4.06, 32.14], [-2.74, 4.75, 31.5], [-0.91, 6.62, 30.59], [-2.16, 2.26, 29.85], [-0.28, 4.13, 29.32], [-2.76, 4.77, 28.54], [-0.9, 6.62, 27.84], [-2.14, 2.28, 27.1], [-0.3, 4.14, 26.42], [-2.77, 4.75, 25.69], [-0.91, 6.6, 25.0], [-2.16, 2.23, 24.26], [-5.21, 5.37, 23.58], [-2.77, 4.71, 22.56], [-0.91, 6.58, 22.24], [-2.12, 2.0, 21.57], [-5.99, 7.69, 33.28], [-3.44, 7.23, 32.54], [-5.24, 5.31, 32.14], [-7.71, 5.99, 31.5], [-5.88, 7.86, 30.59], [-3.4, 7.23, 29.85], [-5.25, 5.37, 29.32], [-7.73, 6.01, 28.54], [-5.87, 7.86, 27.84], [-3.38, 7.24, 27.1], [-5.24, 5.38, 26.42], [-7.72, 6.0, 25.71], [-5.85, 7.87, 25.11], [-3.39, 7.26, 24.26], [-6.46, 10.37, 23.6], [-7.65, 6.07, 22.82], [-5.84, 7.98, 22.42], [-3.46, 7.34, 21.59], [0.22, 1.48, 33.28], [-8.41, 8.47, 32.54], [-6.48, 10.27, 32.14], [2.23, 3.5, 31.5], [0.33, 1.65, 30.59], [-8.37, 8.47, 29.85], [-6.49, 10.34, 29.32], [2.21, 3.52, 28.54], [0.34, 1.65, 27.84], [-8.35, 8.49, 27.1], [-6.49, 10.35, 26.43], [2.19, 3.52, 25.73], [0.32, 1.65, 25.11], [-8.35, 8.5, 24.38], [-0.33, 4.1, 23.57], [2.17, 3.48, 22.95], [0.37, 1.59, 22.4], [-8.31, 8.58, 21.77]], "relaxed_positions_A": [[-5.59, 9.31, 7.18], [-7.45, 7.45, 7.04], [-7.45, 9.31, 8.9], [-5.59, 7.45, 8.9], [-5.59, 9.31, 10.75], [-7.45, 7.45, 10.76], [-7.45, 9.31, 12.6], [-5.59, 7.45, 12.6], [-5.59, 9.31, 14.47], [-7.45, 7.45, 14.47], [-7.48, 9.29, 16.34], [-5.61, 7.47, 16.32], [-5.57, 9.33, 18.1], [-7.45, 7.44, 18.28], [-6.85, 9.27, 20.13], [-5.51, 7.14, 20.03], [-1.86, 5.59, 7.18], [-3.73, 3.72, 7.04], [-3.72, 5.59, 8.9], [-1.86, 3.72, 8.9], [-1.86, 5.59, 10.75], [-3.73, 3.73, 10.76], [-3.73, 5.59, 12.6], [-1.86, 3.73, 12.6], [-1.86, 5.59, 14.47], [-3.73, 3.73, 14.47], [-3.71, 5.61, 16.31], [-1.83, 3.75, 16.31], [-1.83, 5.62, 18.16], [-3.67, 3.77, 18.14], [-3.69, 5.44, 20.13], [-1.78, 3.95, 20.14], [-5.59, 5.59, 7.18], [-3.73, 7.45, 7.04], [-7.45, 5.59, 8.9], [-1.86, 7.45, 8.9], [-5.59, 5.59, 10.75], [-3.73, 7.45, 10.76], [-7.45, 5.59, 12.6], [-1.86, 7.45, 12.6], [-5.59, 5.59, 14.47], [-3.73, 7.45, 14.47], [-7.45, 5.6, 16.32], [-5.58, 3.73, 16.31], [-5.59, 5.58, 18.1], [-3.73, 7.46, 18.17], [-7.91, 5.74, 20.32], [-5.54, 3.78, 19.93], [-9.31, 9.31, 7.18], [-7.45, 11.18, 7.04], [0.0, 1.86, 8.9], [-9.32, 7.45, 8.9], [-9.32, 9.31, 10.75], [3.72, 3.73, 10.76], [0.0, 1.86, 12.6], [-9.31, 7.45, 12.6], [1.86, 1.86, 14.47], [0.0, 0.0, 14.47], [-0.0, 1.84, 16.32], [-9.33, 7.44, 16.35], [1.79, 1.82, 18.12], [3.62, 3.65, 18.23], [-0.3, 1.88, 19.97], [-9.54, 7.75, 20.04], [-1.86, 1.86, 7.18], [-0.0, 3.72, 7.04], [0.0, 5.59, 8.9], [1.86, 3.72, 8.9], [-1.86, 1.86, 10.75], [-0.0, 3.73, 10.76], [0.0, 5.59, 12.6], [1.86, 3.73, 12.6], [-1.86, 1.86, 14.47], [0.0, 3.73, 14.47], [-0.0, 5.6, 16.31], [1.85, 3.71, 16.31], [-1.87, 1.89, 18.04], [0.04, 3.73, 18.21], [0.01, 5.66, 19.94], [1.94, 3.26, 20.36], [-1.01, 6.45, 33.36], [-2.19, 2.26, 32.63], [-0.26, 4.06, 32.23], [-2.73, 4.75, 31.59], [-0.9, 6.62, 30.68], [-2.15, 2.26, 29.94], [-0.28, 4.13, 29.41], [-2.75, 4.77, 28.62], [-0.89, 6.62, 27.93], [-2.13, 2.28, 27.19], [-0.28, 4.14, 26.45], [-2.76, 4.76, 25.74], [-0.89, 6.62, 25.05], [-2.14, 2.26, 24.32], [-5.2, 5.38, 23.61], [-2.74, 4.74, 22.62], [-0.88, 6.61, 22.27], [-2.1, 2.03, 21.63], [-5.98, 7.69, 33.36], [-3.43, 7.23, 32.63], [-5.23, 5.31, 32.23], [-7.7, 5.99, 31.59], [-5.87, 7.87, 30.68], [-3.39, 7.23, 29.94], [-5.24, 5.37, 29.41], [-7.72, 6.01, 28.62], [-5.86, 7.86, 27.93], [-3.37, 7.24, 27.19], [-5.23, 5.38, 26.45], [-7.72, 6.0, 25.76], [-5.84, 7.85, 25.14], [-3.37, 7.26, 24.3], [-6.46, 10.36, 23.66], [-7.66, 6.04, 22.85], [-5.85, 7.96, 22.44], [-3.46, 7.36, 21.6], [0.23, 1.48, 33.36], [-8.4, 8.47, 32.63], [-6.47, 10.27, 32.23], [2.23, 3.51, 31.59], [0.34, 1.66, 30.68], [-8.36, 8.47, 29.94], [-6.49, 10.34, 29.41], [2.21, 3.52, 28.62], [0.35, 1.66, 27.93], [-8.34, 8.49, 27.19], [-6.48, 10.35, 26.46], [2.21, 3.53, 25.78], [0.34, 1.67, 25.14], [-8.34, 8.5, 24.41], [-0.31, 4.12, 23.62], [2.18, 3.48, 22.93], [0.38, 1.59, 22.43], [-8.31, 8.56, 21.79]], "largest_force_eV_per_A": 0.046}, "run_times": ["structure search with the learned potential PET-MAD and D3 (134 atoms): 187 s on 16 vCPUs (Intel Xeon).", "r²SCAN+rVV10 relaxation of a slab in our DFT code, 5 runs (54 to 134 atoms): 55 to 815 s each on 16 vCPUs (AMD EPYC, Intel Xeon).", "r²SCAN+rVV10 single point of a slab in our DFT code, 2 runs (134 atoms): 525 to 597 s each on 60 vCPUs (Intel Xeon).", "r²SCAN+rVV10 single point of a slab in our DFT code, 3 runs (54 to 80 atoms): 103 to 198 s each on 16 vCPUs (AMD EPYC, Intel Xeon)."]}